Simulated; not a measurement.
{"formula": "La3IrGa3Sn2", "space_group": "P-62m", "property": "electric field gradients and quadrupole couplings", "method": {"name": "r²SCAN", "program": "dft", "known_error": "These runs use's own PAW data, which differ from the ground state's."}, "notes": ["The gradients are for atoms at rest. Vzz is the tensor's principal value of largest size. A coupling is the size of eQVzz/h, for the isotope's tabulated quadrupole moment Q (Stone, IAEA, INDC(NDS)-0833, 2021).", "Spin–orbit coupling is left out, which can move the gradients at and beside Ir and Sn. In our tests it moved some heavy elements' by next to nothing, and Bi's in Bi₂Se₃ by over half."], "caution": "Some of these results are doubtful; see the notes after them.", "structure": {"cell": {"a": 7.574, "c": 4.494}, "sites": [["La", "3f", 0.387, 0, 0], ["Ir", "1a", 0, 0, 0], ["Ga", "3g", 0.7885, 0, 0.5], ["Sn", "2d", "1/3", "2/3", 0.5]], "relaxed_in": "r²SCAN", "starting_structure": "a guess, made by putting other elements into a known structure and scaling its cell"}, "values": {"sites": {"La": {"Vzz_1e21_V_per_m2": -4.55, "asymmetry": 0.29, "isotope": "139La", "quadrupole_coupling_size_MHz": 22.7, "highest_NQR_line_MHz": 4.82}, "Ir": {"Vzz_1e21_V_per_m2": 2.09, "asymmetry": 0.0, "Vzz_axis": "along c", "isotope": "191Ir", "quadrupole_coupling_size_MHz": 41.3, "highest_NQR_line_MHz": 20.7}, "Ga": {"Vzz_1e21_V_per_m2": -8.57, "asymmetry": 0.04, "isotope": "69Ga", "quadrupole_coupling_size_MHz": 35.5, "highest_NQR_line_MHz": 17.7}, "Sn": {"Vzz_1e21_V_per_m2": -24.1, "asymmetry": 0.0}}}, "ground_state": {"method": "r²SCAN", "program": "dft", "energy_above_hull_meV_per_atom": 81, "magnetic_order": "none"}, "notes_on_the_results": {"notes": ["By Löwdin's projections in the DFT code, Ir's d orbitals hold 7.96 electrons, and dxy + dx²−y² − (dxz + dyz)/2 − dz² is +0.20, with z along the axis of Vzz. These counts move charge from anions to cations, so they compare only between sites with like neighbours, and to about 0.03 electron. A positive imbalance makes Vzz more positive, but uneven p orbitals, which aren't counted, often outweigh it.", "The gradient at Ir is less sure than the known error says.", "At La, Ga and Sn, a coarser mesh of k-points may change the gradient by up to a quarter, or by 0.04 × 10²¹ V/m² where it is small."]}, "run_times": {"this_property": ["r²SCAN single point with electric field gradients (9 atoms, 2,178 k-points): 1.8 min on 4 vCPUs (Intel Xeon).", "r²SCAN single point with electric field gradients on a coarser k-mesh as a check (9 atoms, 1,134 k-points): 58 s on 4 vCPUs (Intel Xeon).", "r²SCAN single point (9 atoms, 539 k-points): 40 s on 4 vCPUs (AMD EPYC).", "Together these used 14 vCPU-minutes."]}}